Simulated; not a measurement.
{"formula": "AgCd2GaS4", "space_group": "Pmn2_1", "property": "core-level shift in X-ray photoemission", "of": {"line": "S 2p", "reference": "2H-TaS₂, in space group 194"}, "method": {"name": "r²SCAN without spin–orbit coupling, with a core electron taken out of one atom in a supercell of 32 atoms, and the valence electrons relaxed (ΔSCF). Our own script subtracts the reference crystal's result", "program": "VASP 6.6.1, with our DFT code and pydefect 0.10.1 for a charged supercell's images", "known_error": "In our tests on 31 lines of mostly covalent crystals with a gap and no oxygen or halogen, it missed the measured shifts by 0.3 eV on average, usually too high, and by about 0.9 in diamond, AlN and ZnS, while in ionic oxides most shifts were about 1 eV too high."}, "notes": ["The hole leaves the supercell charged. The screening part includes a correction of +0.40 eV for its periodic images, with the electrons' permittivity of 5.6 to 5.8 that our DFT code gives in r²SCAN.", "Counted from the valence band's top, as the known error's measurements of such crystals are too, a shift tells as much of that top as of the atom's charge. Counted from the Fermi level, as most spectra are, the line would lie higher by up to that top's real distance from the conduction band. The top is r²SCAN's, whose error differs between kinds of state, so a small shift between two crystals with unlike tops may be the functional's.", "The sites of S are numbered as the structure lists them, and a value without a site is the mean over its atoms.", "A positive shift is a higher binding energy than the reference's. The initial-state part is from the level's depth in the ground state, and the screening part is positive where the hole is screened less well than in the reference. Satellites, vibrations and surfaces are left out.", "The level's depth is from the crystal's own cell, and the screening part from two runs of the supercell with the same settings, with the hole and without. There the hole's atom is a species of its own, and the others may have softer PAW files.", "The reference was calculated at its measured structure.", "The remaining notes are on the crystal's structure and ground state.", "r²SCAN puts Cu's and Ag's filled d levels too high, so such a compound's gap is typically 0.6 to 1.1 eV too narrow, and can close."], "values": {"binding_energy_from_the_valence_band_top_eV": 160.99, "binding_energy_shift_eV": 0.18, "initial_state_part_eV": -0.41, "screening_part_eV": 0.59, "binding_energy_from_the_valence_band_top_by_site_eV": {"S1": 161.0, "S2": 160.96, "S3": 161.01}, "binding_energy_shift_by_site_eV": {"S1": 0.19, "S2": 0.15, "S3": 0.2}, "initial_state_part_by_site_eV": {"S1": -0.4, "S2": -0.46, "S3": -0.38}, "screening_part_by_site_eV": {"S1": 0.59, "S2": 0.61, "S3": 0.58}, "counted_from": "the valence band's top", "reference_counted_from": "the Fermi level"}, "structure": {"cell": {"a": 8.178, "b": 6.926, "c": 6.631}, "sites": [["Ag", "2a", 0, 0.1596, 0], ["Cd", "4b", 0.2472, 0.3239, 0.496], ["Ga", "2a", 0, 0.8228, 0.4998], ["S", "2a", 0, 0.1338, 0.6146], ["S", "2a", 0, 0.8201, 0.1557], ["S", "4b", 0.2324, 0.6749, 0.6125]], "relaxed_in": "r²SCAN", "starting_structure": "a measured one from the Crystallography Open Database"}, "ground_state": {"method": "r²SCAN", "program": "our DFT code", "energy_above_hull_meV_per_atom": 0, "magnetic_order": "none"}, "run_times": {"this_property": ["Our DFT code, r²SCAN DFPT permittivity and Born charges with their ground state (16 atoms, 54 k-points, 54-point k-mesh for the density and further k-points of its own for the field's response): 80 s on 16 vCPUs (AMD EPYC).", "pydefect, image-charge correction: 2 s on 4 vCPUs (AMD EPYC).", "Its runs, timed or not, include those on its reference."]}}